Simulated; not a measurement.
{"formula": "Y7RuS5", "space_group": "Cmc2_1", "property": "relaxed structure and formation energy", "method": {"name": "r²SCAN", "program": "dft", "known_error": "On compounds other than oxides and halides in our tests, it missed measured formation enthalpies by 0.06 eV per atom and volumes by 1.6% on average. Its competing phases and elements may have used any of our builds. Put on one zero, their energies agreed within 0.13 meV per atom in nine of ten, but about one magnetic run in fifty ended in another state."}, "notes": ["A learned potential took the relaxation's first steps, and DFT finished it. No distortion of lower symmetry was looked for, except any that an order of spins or orbitals brings, so the crystal may be unstable against one.", "The hull is built from a list of measured and predicted phases of these elements, in the same method. Most of those were relaxed by a learned potential and then loosely by DFT, which in a few left the potential's cell as it was.", "In our tests the cohesive energies of 22 transition metals missed by 0.4 eV per atom on average, and a compound carries its elements' errors in proportion.", "The states at the Fermi level are averaged over about 0.1 eV.", "A label such as Y1 counts that element's sites, in the structure's order.", "The formation energy is relative to hcp Y (ferromagnetic in r²SCAN, unlike the real metal; the moments lower that metal by about 40 meV per Y atom), hcp Ru and orthorhombic S₈.", "Our list of phases has no other structure of this formula, so none was compared."], "values": {"formation_energy_eV_per_atom": -1.817, "energy_above_hull_meV_per_atom": 4, "cohesive_energy_eV_per_atom": 5.66, "band_gap_eV": 0.0, "states_at_fermi_level_per_eV_per_atom": 0.43, "unenhanced_sommerfeld_coefficient_mJ_per_K2_per_mol_of_atoms": 1.01, "density_g_per_cm3": 5.01, "volume_Å3_per_atom": 22.52, "magnetic_order": "none", "dimensions_of_bonding": 3, "is_polar": true, "nearest_neighbours_Å": {"Y–S": 2.71, "Y–Ru": 2.76}, "neighbours": {"Y1": "2 Ru at 2.76 Å and 2 S at 2.83 and 2.85 Å", "Y2 and Y3": "6 S at 2.71 to 2.77 Å [YS₆ octahedron]", "Y4": "3 S (1 at 2.75 and 2 at 2.83 Å), 2 Ru at 3.02 Å and 1 Y at 3.33 Å", "Y5": "3 S (1 at 2.78 and 2 at 2.84 Å), 2 Ru at 2.86 Å and 3 Y (1 at 3.33 and 2 at 3.62 Å)", "Y6": "5 S (2 at 2.74, 2 at 2.79 and 1 at 2.99 Å), 1 Ru at 3.14 Å and 2 Y at 3.62 Å", "Y7": "5 S (2 at 2.74, 2 at 2.75 and 1 at 2.87 Å) [YS₅ square pyramid]", "Ru": "7 Y at 2.76 to 3.14 Å", "S1, S2 and S4": "6 Y at 2.71 to 2.85 Å", "S3": "6 Y (1 at 2.73, 2 at 2.74 and 3 at 2.75 Å)", "S5": "6 Y at 2.75 to 2.99 Å"}, "shortest_distances_of_other_pairs_Å": {"Ru–Ru": 3.85}, "lowest_mixture_of_other_formulas": [{"formula": "Y6RuS4", "space_group": "Cmcm", "share_of_atoms": 0.846, "formation_energy_eV_per_atom": -1.741, "structure_is_by_analogy": true}, {"formula": "YS", "space_group": "Fm-3m", "share_of_atoms": 0.154, "formation_energy_eV_per_atom": -2.264, "structure_is_from": "the Materials Project"}], "energy_above_that_mixture_meV_per_atom": 4}, "structure": {"cell": {"a": 3.855, "b": 12.867, "c": 23.615}, "sites": [["Y", "4a", 0, 0.0398, 0], ["Y", "4a", 0, 0.1312, 0.2831], ["Y", "4a", 0, 0.1446, 0.7121], ["Y", "4a", 0, 0.2984, 0.0699], ["Y", "4a", 0, 0.3107, 0.9289], ["Y", "4a", 0, 0.3989, 0.3671], ["Y", "4a", 0, 0.4176, 0.6399], ["Ru", "4a", 0, 0.308, 0.4907], ["S", "4a", 0, 0.0452, 0.3885], ["S", "4a", 0, 0.0567, 0.6076], ["S", "4a", 0, 0.218, 0.1776], ["S", "4a", 0, 0.231, 0.8196], ["S", "4a", 0, 0.4911, 0.2507]], "relaxed_in": "r²SCAN", "before_relaxation": {"source": "a calculated one from the Alexandria database", "space_group": "Cmc2_1", "cell": {"a": 3.861, "b": 12.915, "c": 23.642}, "sites": [["Y", "4a", 0, 0.0378, 0], ["Y", "4a", 0, 0.1317, 0.2837], ["Y", "4a", 0, 0.1463, 0.7119], ["Y", "4a", 0, 0.2969, 0.0698], ["Y", "4a", 0, 0.3105, 0.9284], ["Y", "4a", 0, 0.3989, 0.3672], ["Y", "4a", 0, 0.4185, 0.6401], ["Ru", "4a", 0, 0.3079, 0.4913], ["S", "4a", 0, 0.0454, 0.3891], ["S", "4a", 0, 0.0581, 0.6074], ["S", "4a", 0, 0.2168, 0.1774], ["S", "4a", 0, 0.2307, 0.8198], ["S", "4a", 0, 0.4906, 0.2509]]}}, "notes_on_the_results": {"notes": ["Through its 2 to 6 S, each Y shares edges with 0 to 12 Y, and corners with 6 to 10 Y (Y–S–Y 81 to 179°). That count leaves out Ru.", "The relaxed crystal is itself among the listed phases, one from Alexandria.", "No lower state came from starting with parallel or opposed spins. The first, coarse run had moments, which died in the relaxation."]}, "run_times": {"relaxation_and_ground_state": ["The learned potential PET-MAD, first guess at the structure, which DFT may not use (26 atoms): 11 s on 4 vCPUs (Intel Xeon).", "r²SCAN single point, 2 runs (26 atoms): 32 s (54 k-points, light settings) and 78 s (20 k-points, spin-polarised) on 4 vCPUs (AMD EPYC).", "r²SCAN single point, 9 runs: from 13 s (26 atoms, 96 k-points, light settings) to 3.2 min (52 atoms, 40 k-points, spin-polarised, light settings) on 16 vCPUs (AMD EPYC), summing to 9.5 min.", "r²SCAN relaxation, 2 runs (26 atoms, 80 k-points, spin-polarised, 7 steps): 2.0 to 3.0 min each on 16 vCPUs (AMD EPYC).", "r²SCAN single point with band energies (26 atoms, 80 k-points, bands at 90 k-points): 62 s on 16 vCPUs (AMD EPYC).", "Together these used 4.3 vCPU-hours."]}}